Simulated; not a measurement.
{"formula": "Na2MnGa2O6", "space_group": "C2/m", "property": "electric field gradients and quadrupole couplings", "method": {"name": "r²SCAN+U (U = 1.7 eV on Mn)", "program": "dft", "known_error": "In our tests on 74 crystals, none a known magnet or with a U, 83 quadrupole couplings lay typically 10% from the measured ones, but small ones can be far off, and in four salts with nearly degenerate d orbitals Fe's Mössbauer splittings were mostly 1.6 to 3 times too large."}, "notes": ["The gradients are for atoms at rest. Vzz is the tensor's principal value of largest size. A coupling is the size of eQVzz/h, for the isotope's tabulated quadrupole moment Q (Stone, IAEA, INDC(NDS)-0833, 2021). A site's number counts its element's sites in the structure's order.", "The gradients are those of the magnetic state, whose order, uneven filling of the orbitals or slight distortion can give a site a gradient or an asymmetry that the structure's symmetry forbids. Where it makes a site's atoms differ, the largest is given. An NQR line leaves out the hyperfine field of that order, which would split it.", "The remaining notes are on the crystal's structure and ground state.", "In our tests on oxides, the gap in r²SCAN with a U missed measured ones by 0.5 eV on average, and was about as often too wide as too narrow.", "r²SCAN+U can choose the wrong magnetic order, or give one to a crystal that really has none."], "caution": "Some of these results are doubtful; see the notes after them.", "structure": {"cell": {"a": 5.077, "b": 8.723, "c": 5.696, "beta": 107.34}, "sites": [["Na", "4g", 0, 0.1679, 0], ["Mn", "2c", 0, 0, 0.5], ["Ga", "4h", 0, 0.3347, 0.5], ["O", "4i", 0.2571, 0, 0.3134], ["O", "8j", 0.2216, 0.1633, 0.6887]], "relaxed_in": "r²SCAN+U (U = 1.7 eV on Mn)", "starting_structure": "a calculated one from the Alexandria database"}, "values": {"sites": {"Na": {"Vzz_1e21_V_per_m2": -1.25, "asymmetry": 0.05, "isotope": "23Na", "quadrupole_coupling_size_MHz": 3.13, "highest_NQR_line_MHz": 1.57}, "Mn": {"Vzz_1e21_V_per_m2": 1.33, "asymmetry": 0.95, "isotope": "55Mn", "quadrupole_coupling_size_MHz": 10.6, "highest_NQR_line_MHz": 2.82}, "Ga": {"Vzz_1e21_V_per_m2": 3.24, "asymmetry": 0.27, "Vzz_axis": "along c", "isotope": "69Ga", "quadrupole_coupling_size_MHz": 13.4, "highest_NQR_line_MHz": 6.78}, "O1": {"Vzz_1e21_V_per_m2": 3.75, "asymmetry": 0.74, "isotope": "17O", "quadrupole_coupling_size_MHz": 2.32, "highest_NQR_line_MHz": 0.642}, "O2": {"Vzz_1e21_V_per_m2": 4.3, "asymmetry": 0.85, "isotope": "17O", "quadrupole_coupling_size_MHz": 2.66, "highest_NQR_line_MHz": 0.722}}}, "ground_state": {"method": "r²SCAN+U", "program": "dft", "energy_above_hull_meV_per_atom": 2, "magnetic_order": "antiferromagnetic"}, "notes_on_the_results": {"notes": ["By Löwdin's projections, Ga's p orbital along the axis of Vzz holds 0.44 electrons, and the two across it 0.45 each on average. These counts move charge from anions to cations, so they compare only between sites with like neighbours, and to about 0.03 electron. In our tests an imbalance of under 0.2 electron followed the gradient poorly.", "Where the asymmetry is near 1, Vzz's sign and axis say little."]}, "run_times": {"this_property": ["r²SCAN+U single point with electric field gradients (22 atoms, 180 k-points, spin-polarised): 10 s on 16 vCPUs (AMD EPYC).", "r²SCAN+U single point (22 atoms, 180 k-points, spin-polarised): 13 s on 16 vCPUs (AMD EPYC).", "Together these used 6.1 vCPU-minutes."]}}